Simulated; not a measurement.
{"formula": "RaPt2S4", "space_group": "P2_1/m", "property": "band gap", "method": {"name": "HSE06, without phonons or spin–orbit coupling, but for the values that name the coupling", "program": "dft", "known_error": "In our tests on nine compounds of Pd, Pt or Ir without moments, none an oxide, fluoride or chloride, HSE06 missed the measured gap by 0.3 eV on average, either way."}, "notes": ["HSE06's band edges were sought on its k-mesh, at points where the ground state's bands lie at or near their edges, and where its own levels pointed to a narrower gap. So a place that symmetry doesn't fix is usually taken from those bands, and is only rough.", "The change that spin–orbit coupling makes to the gap is from HSE06 made self-consistent with it.", "Coordinates of k are in the reciprocal axes of the conventional cell.", "The remaining notes are on the crystal's structure and ground state.", "Nearly all the compounds of Ra from which the hull is built are copies of like elements' compounds, so a missing competing phase is likelier than usual."], "structure": {"cell": {"a": 6.939, "b": 6.956, "c": 7.227, "beta": 110.5}, "sites": [["Ra", "2e", 0.2737, 0.25, 0.4901], ["Pt", "2a", 0, 0, 0], ["Pt", "2e", 0.5086, 0.25, 0.0057], ["S", "2e", 0.0123, 0.25, 0.7901], ["S", "2e", 0.7829, 0.25, 0.5098], ["S", "4f", 0.3599, 0.4974, 0.1267]], "relaxed_in": "r²SCAN", "starting_structure": "a guess, made by putting other elements into another crystal's structure, with its cell estimated from like compounds, by learned potentials and a fit to DFT's volumes"}, "values": {"band_gap_eV": 2.15, "gap_type": "indirect", "valence_top_at": "zone-boundary point k = (0.5, 0, 0)", "conduction_bottom_at": "near k = (0.46, 0, −0.42)", "least_direct_gap_eV": 2.31, "least_direct_gap_at": "near k = (0.43, 0, −0.34)", "band_gap_with_spin_orbit_eV": 2.16, "least_direct_gap_with_spin_orbit_eV": 2.27}, "ground_state": {"method": "r²SCAN", "program": "dft", "energy_above_hull_meV_per_atom": 0, "band_gap_eV": 1.45, "band_gap_with_spin_orbit_eV": 1.45, "magnetic_order": "none"}, "run_times": {"this_property": ["HSE06 single point with band energies (14 atoms, 48 k-points, bands at 6 k-points): 58 s on 32 vCPUs (Intel Xeon).", "HSE06 single point with band energies (14 atoms, 12 k-points, bands at 3 k-points): 20 s on 16 vCPUs (Intel Xeon).", "HSE06+SOC single point with band energies (14 atoms, 12 k-points, bands at 3 k-points): 11 min on 32 vCPUs (Intel Xeon).", "Together these used 6.6 vCPU-hours."]}}